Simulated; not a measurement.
{"formula": "Cu6Hg3Sb4S12", "space_group": "R3", "property": "electric field gradients and quadrupole couplings", "method": {"name": "r²SCAN", "program": "dft", "known_error": "These runs use's own PAW data, which differ from the ground state's."}, "notes": ["The gradients are for atoms at rest. Vzz is the tensor's principal value of largest size. A coupling is the size of eQVzz/h, for the isotope's tabulated quadrupole moment Q (Stone, IAEA, INDC(NDS)-0833, 2021). A site's number counts its element's sites in the structure's order.", "Spin–orbit coupling is left out, which can move the gradients at and beside Hg and Sb. In our tests it moved some heavy elements' by next to nothing, and Bi's in Bi₂Se₃ by over half.", "We haven't compared a gradient at Hg with measurement, so the known error doesn't cover it.", "The remaining notes are on the crystal's structure and ground state.", "r²SCAN puts Cu's and Ag's filled d levels too high, so such a compound's gap is typically 0.6 to 1.1 eV too narrow, and can close."], "caution": "Some of these results are doubtful; see the notes after them.", "values": {"sites": {"Cu1": {"Vzz_1e21_V_per_m2": -1.77, "asymmetry": 0.82, "isotope": "63Cu", "quadrupole_coupling_size_MHz": 9.41, "highest_NQR_line_MHz": 5.21}, "Cu2": {"Vzz_1e21_V_per_m2": 2.61, "asymmetry": 0.79, "isotope": "63Cu", "quadrupole_coupling_size_MHz": 13.9, "highest_NQR_line_MHz": 7.62}, "Hg": {"Vzz_1e21_V_per_m2": 9.07, "asymmetry": 0.52, "Vzz_axis": "at 77° to its shortest bond (to S)", "isotope": "201Hg", "quadrupole_coupling_size_MHz": 84.9, "highest_NQR_line_MHz": 44.3}, "Sb1": {"Vzz_1e21_V_per_m2": -23.2, "asymmetry": 0.0, "isotope": "121Sb", "quadrupole_coupling_size_MHz": 304, "highest_NQR_line_MHz": 91.2}, "Sb2": {"Vzz_1e21_V_per_m2": -22.3, "asymmetry": 0.09, "isotope": "121Sb", "quadrupole_coupling_size_MHz": 293, "highest_NQR_line_MHz": 87.7}, "S1": {"Vzz_1e21_V_per_m2": 9.34, "asymmetry": 0.81, "isotope": "33S", "quadrupole_coupling_size_MHz": 15.7, "highest_NQR_line_MHz": 8.66}, "S2": {"Vzz_1e21_V_per_m2": -8.54, "asymmetry": 1.0, "isotope": "33S", "quadrupole_coupling_size_MHz": 14.3, "highest_NQR_line_MHz": 8.27}, "S3": {"Vzz_1e21_V_per_m2": 7.06, "asymmetry": 0.4, "isotope": "33S", "quadrupole_coupling_size_MHz": 11.8, "highest_NQR_line_MHz": 6.08}, "S4": {"Vzz_1e21_V_per_m2": 10.8, "asymmetry": 0.14, "isotope": "33S", "quadrupole_coupling_size_MHz": 18.2, "highest_NQR_line_MHz": 9.12}}}, "structure": {"cell": {"a": 14.076, "c": 9.511}, "sites": [["Cu", "9b", 0.0305, 0.4386, 0], ["Cu", "9b", 0.0512, 0.8931, 0.6725], ["Hg", "9b", 0.106, 0.7443, 0.0066], ["Sb", "3a", 0, 0, 0.3059], ["Sb", "9b", 0.1657, 0.049, 0.9954], ["S", "9b", 0.027, 0.4236, 0.759], ["S", "9b", 0.0623, 0.8864, 0.4304], ["S", "9b", 0.1047, 0.764, 0.7312], ["S", "9b", 0.1899, 0.0612, 0.7392]], "relaxed_in": "r²SCAN", "starting_structure": "a calculated one from the Materials Project"}, "ground_state": {"method": "r²SCAN", "program": "dft", "energy_above_hull_meV_per_atom": 16, "magnetic_order": "none"}, "notes_on_the_results": {"notes": ["Where the asymmetry is near 1, Vzz's sign and axis say little.", "The remaining notes are on the crystal's structure and ground state.", "The ground state's band edges weren't searched for again with spin–orbit coupling, so its gap with that may be too wide."]}, "run_times": {"this_property": ["r²SCAN single point with electric field gradients (25 atoms, 80 k-points): 68 s on 4 vCPUs (Intel Xeon)."]}}